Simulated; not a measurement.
{"formula": "Bi2ZnS4", "space_group": "Fd-3m", "property": "refractive index and optical absorption", "method": {"name": "r²SCAN+rVV10 by independent particles, moved to HSE06's gap, without excitons, local fields, phonons or spin–orbit coupling", "program": "dft", "known_error": "In our tests on 54 crystals with direct gaps over 1.2 eV, it missed the refractive index measured below the gap by 3% on average, while Abbe numbers were about a quarter too high, and absorption near the edge was often only half the measured."}, "notes": ["If p, d or f levels of Bi form a band edge, spin–orbit coupling mixes them, which can brighten a weak or forbidden transition, though not one that parity forbids.", "The remaining notes are on the crystal's structure and ground state.", "Without spin–orbit coupling, the gap in r²SCAN+rVV10 of a compound of Pb, Bi or Po can be far wider than the real one, as it is in PbTe and Bi₂Te₃.", "With spin–orbit coupling a gap in r²SCAN+rVV10 is usually too narrow, so it needn't be nearer the real one than the gap without."], "caution": "Some of these results are doubtful; see the notes after them.", "structure": {"origin_choice": 2, "cell": {"a": 11.141}, "sites": [["Bi", "16c", 0, 0, 0], ["Zn", "8b", 0.375, 0.375, 0.375], ["S", "32e", 0.2522, 0.2522, 0.2522]], "relaxed_in": "r²SCAN+rVV10", "starting_structure": "a calculated one from the Alexandria database"}, "values": {"refractive_index_at_long_wavelengths": 3.07, "electronic_permittivity": 9.42, "refractive_index_at_589_nm": 3.51, "abbe_number": null, "onset_of_direct_absorption_at_1_per_μm_eV": 2.24, "onset_above_band_gap_eV": 1.28, "onset_of_direct_absorption_at_10_per_μm_eV": 2.75, "direct_absorption_at_589_nm_per_μm": 0.0096, "efficiency_of_an_ideal_solar_cell_0.5_μm_thick_by_direct_absorption_percent": 5.7}, "ground_state": {"method": "r²SCAN+rVV10", "program": "dft", "energy_above_hull_meV_per_atom": 91, "magnetic_order": "none"}, "notes_on_the_results": {"notes": ["Every transition is moved up by 0.50 eV, which makes the least direct gap 2.01 eV, as in HSE06. The band gap in HSE06 is 0.96 eV, and without phonons nothing is absorbed between the two.", "The transition across r²SCAN+rVV10's least direct gap, at Γ, is forbidden or nearly so: its Kane energy 2|p|²/m is under 0.01 eV. The first transition at that point whose mean Kane energy is 1 eV or more lies 0.20 eV higher.", "Up to 9 eV, the mean ε₂, smoothed by 0.1 eV, has peaks of 22 at 4.3 eV and 4.3 at 7.8 eV.", "Light of 589 nm lies above the direct gap, so the index there is the real part of a complex one, which we haven't tested and which can change fast with the wavelength. The index rises by 0.4533 from 656 to 486 nm, for an Abbe number of 5.5, which doesn't count, since the crystal absorbs at or near those wavelengths.", "Sunlight (AM1.5G) offers 50.6 mA/cm² above the band gap of 0.96 eV, of which a film 500 nm thick on a mirror, with no reflection at its front, absorbs 9.9 by direct transitions. With only the radiative loss of a perfect absorber with that gap, a film's efficiency would be 5.7%. With so indirect a gap a real film also absorbs with a phonon's help, as silicon does, and could be far more efficient.", "Spin–orbit coupling, which is left out, narrows the least direct gap by 0.13 eV, and may move the onsets by as much.", "The onsets share the error of HSE06's gap. In our tests on 27 semiconductors to which it gave under 1 eV, HSE06 missed the measured gap by 0.2 eV on average.", "The remaining notes are on the crystal's structure and ground state.", "Another structure of this formula, one built by analogy with a form of Bi₂HgS₄, in space group C2/m, lies 26 meV per atom below the crystal."]}, "run_times": {"this_property": ["HSE06 single point with band energies (14 atoms, 4×4×4 k-mesh, bands at 1 k-point): 25 s on 16 vCPUs (AMD EPYC).", "r²SCAN+rVV10 single point with independent-particle optics (14 atoms, 5×5×5 k-mesh, 130 bands, k·p interpolation between the k-points): 47 s on 4 vCPUs (AMD EPYC).", "r²SCAN+rVV10 single point with independent-particle optics (14 atoms, 5×5×5 k-mesh, 1 k-point for the optics, 25 empty bands): 33 s on 4 vCPUs (AMD EPYC).", "Together these used 12 vCPU-minutes."]}}